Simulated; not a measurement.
{"formula": "Ca2CrSbO6", "space_group": "P2_1/c", "property": "refractive index and optical absorption", "method": {"name": "r²SCAN+U by independent particles, moved to HSE06's gap, without excitons, local fields, phonons or spin–orbit coupling", "program": "dft", "known_error": "We have no test on magnets, and in our tests on 54 other crystals with direct gaps over 1.2 eV, it missed the refractive index measured below the gap by 3% on average."}, "notes": ["In a magnet one shift for all transitions is crude, and those within an ion's own shell, which colour many such crystals, are missing. If p, d or f levels of Sb form a band edge, spin–orbit coupling mixes them, which can brighten a weak or forbidden transition, though not one that parity forbids.", "The onsets share the error of HSE06's gap. In our tests on 44 magnetic insulators of 3d metals, HSE06 missed the measured gap, mostly an edge of absorption, by 0.7 eV on average, and was usually too wide.", "The remaining notes are on the crystal's structure and ground state.", "In our tests on oxides, the gap in r²SCAN with a U missed measured ones by 0.5 eV on average, and was about as often too wide as too narrow.", "r²SCAN+U can choose the wrong magnetic order, or give one to a crystal that really has none."], "structure": {"cell": {"a": 5.403, "b": 5.518, "c": 9.385, "beta": 124.92}, "sites": [["Ca", "4e", 0.2375, 0.0485, 0.7493], ["Cr", "2a", 0, 0, 0], ["Sb", "2d", 0.5, 0, 0.5], ["O", "4e", 0.1593, 0.2044, 0.4542], ["O", "4e", 0.2506, 0.7074, 0.4528], ["O", "4e", 0.3403, 0.0266, 0.251]], "relaxed_in": "r²SCAN+U (U = 1 eV on Cr)", "starting_structure": "a calculated one from the Open Quantum Materials Database"}, "values": {"refractive_index_at_long_wavelengths": 1.97, "electronic_permittivity": 3.88, "refractive_index_at_589_nm": 2.01, "birefringence_at_long_wavelengths": 0.009, "birefringence_at_589_nm": 0.009, "abbe_number": 34, "onset_of_direct_absorption_at_1_per_μm_eV": 4.1, "onset_above_band_gap_eV": 0.51, "onset_of_direct_absorption_at_10_per_μm_eV": 5.46, "direct_absorption_at_589_nm_per_μm": 0, "efficiency_of_an_ideal_solar_cell_0.5_μm_thick_by_direct_absorption_percent": 0.1}, "ground_state": {"method": "r²SCAN+U", "program": "dft", "energy_above_hull_meV_per_atom": 0, "magnetic_order": "ferromagnetic"}, "notes_on_the_results": {"notes": ["Every transition is moved up by 1.32 eV, which makes the least direct gap 3.61 eV, as in HSE06. The band gap in HSE06 is 3.58 eV, and without phonons nothing is absorbed between the two.", "The transition across r²SCAN+U's least direct gap, at Γ, is forbidden or nearly so: its Kane energy 2|p|²/m is under 0.01 eV. The first transition at that point whose mean Kane energy is 1 eV or more lies 2.38 eV higher.", "Direct absorption that is under 1 per μm, but can still matter in a thick piece, begins at the least direct gap of 3.61 eV.", "The polarisations' onsets lie close together: their spread, from where one reaches 1 per μm to where all do, is 0.03 eV.", "Up to 11 eV, the mean ε₂, smoothed, has peaks of 0.56 at 4.5 eV, 4.6 at 7.0 eV and 5.0 at 10.2 eV."]}, "run_times": {"this_property": ["HSE06 single point with band energies (20 atoms, 36 k-points, bands at 1 k-point, spin-polarised): 2.3 min on 16 vCPUs (AMD EPYC).", "r²SCAN+U single point with independent-particle optics, 2 runs (20 atoms, 192 k-points, spin-polarised): 43 s (1 k-point for the optics, 58 empty bands) and 34 min (84 empty bands) on 16 vCPUs.", "Together these used 9.8 vCPU-hours."]}}